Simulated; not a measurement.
{"formula": "NbCrMn4", "space_group": "F-43m", "property": "optical response and colour of a metal", "method": {"name": "r²SCAN", "program": "dft", "known_error": "In our tests on 21 metals, its reflectance near 633 nm missed the measured one by 4 percentage points in the median, but by 19 to 28 in copper, TiN and AuAl₂, and in an earlier test by 38 in VN."}, "notes": ["The spectrum is that of independent particles, without local fields or spin–orbit coupling. The free electrons' damping isn't calculated, but taken as 0.1 eV. The transitions between bands are smeared by 0.1 eV, and their lifetimes, which would smooth peaks and dips, are left out.", "A reflectance is a flat surface's at normal incidence, and the colour is that of its mirror reflection in daylight. They and ε are means over polarisations. The film is free-standing and has that mean ε, and the sunlight is AM1.5G. The sphere is far smaller than the wavelength, and a value for a range is a mean over photon energy.", "These are the figures of the magnetic order that is given, and can change much with that order. The plasma energy and colour can be far off if the moments are false. Its magnetic order, with its orbitals, has less symmetry than the structure, and so adds to any difference between polarisations. Domains, or warmth, would average that part out.", "The lowest plasmon is taken as the first energy at which ε₁ rises through zero with an ε₂ under 2, or under 5 if that zero is sharp. The strongest peak of energy loss can lie far higher. Over 8 eV ε₁ often grazes zero, so the plasmon can be many eV wide, and another zero could have counted. Its energy hasn't been tested against measurement.", "The remaining notes are on the crystal's structure and ground state.", "r²SCAN puts the magnetic metals Cr, Fe and Co too low in energy beside many of their compounds, so one that has been made can seem unstable, most of all where that element is among its competing phases.", "r²SCAN can give a metal moments that are too large, or that the real one lacks, and can choose the wrong order."], "caution": "The crystal's structure or ground state is in some doubt; see the notes after the results.", "values": {"unscreened_plasma_energy_of_free_electrons_eV": 1.97, "polarisation_of_plasmon_and_onset": "in the direction in which the crystal conducts best", "lowest_plasmon_eV": 16.19, "interband_onset_eV": null, "reflectance_percent": {"450 nm": 57, "550 nm": 57, "633 nm": 58, "650 nm": 58}, "permittivity_at_633_nm": {"ε1": 0.68, "ε2": 26}, "interband_ε2": {"0.5 eV": 109, "0.75 eV": 57, "1 eV": 48, "1.25 eV": 48, "1.5 eV": 37, "2 eV": 26, "3 eV": 20, "5 eV": 9.8}, "colour_CIELAB": {"L*": 80, "a*": 0, "b*": 0, "C*": 0}, "sunlight_absorbed_by_an_opaque_piece_percent": 39, "daylight_through_a_10_nm_film_percent": 17, "width_of_hyperbolic_range_eV": null, "absorption_of_a_small_sphere_in_water_um2_per_um3": {"400 to 700 nm": 11, "700 to 1350 nm": 3.6}, "mean_interband_ε2_from_800_to_2500_nm": 55}, "structure": {"cell": {"a": 6.964}, "sites": [["Nb", "4a", 0, 0, 0], ["Cr", "4c", 0.25, 0.25, 0.25], ["Mn", "16e", 0.6241, 0.6241, 0.6241]], "relaxed_in": "r²SCAN", "starting_structure": "a calculated one from the Alexandria database"}, "ground_state": {"method": "r²SCAN", "program": "dft", "energy_above_hull_meV_per_atom": 145, "magnetic_order": "antiferromagnetic"}, "notes_on_the_results": {"notes": ["The free electrons' plasma energy is 1.97 eV (2.1 at 17° from a, 2.1 at 17° from b and 1.7 along c). The plasmon is given for light polarised in the direction in which the crystal conducts best. That polarisation's ε₁ first rises through zero at 0.11 eV, but with an ε₂ of 295 that is too damped to count as a plasmon. The lowest zero that is sharp, or has little loss, is the plasmon at 16.19 eV.", "For light polarised in the direction in which the crystal conducts best, the ε₂ of the transitions between bands is already over 1 at 0.3 eV, the lowest energy that is looked at, so no onset is given. A clear window, in which it stays under 1 just above the plasmon, is looked for only where the plasmon lies under 5 eV.", "At 633 nm, by axis, ε is −2.8 + 28i along c, 2.4 + 25i along a and 2.4 + 25i along b. Depending on the polarisation, the reflectance runs from 56 to 61%, a contrast of 5 points.", "The absorption of a small sphere of it in water has no strong, clear peak between 0.5 and 5 eV, but rises to 53 μm² per μm³ by 5 eV. The sphere's plasmon needs ε₁ near −3.5 and a small ε₂.", "From 1.75 eV to 2.39 eV, ε₁ is negative for one polarisation and positive for another, and that is the widest of several such stretches. But to count as hyperbolic it has to be larger in size than ε₂ in both, and no such range is 0.05 eV wide. Within that stretch it comes nearest at 1.98 eV, where ε is −2.7 + 27i along c and 2.5 + 26i along a.", "The order of its spins splits polarisations that the structure makes alike, so its contrast between polarisations and any hyperbolic range may owe something to that order, and aren't given as values.", "The remaining notes are on the crystal's structure and ground state.", "In its magnetic order, a distortion shifts atoms by up to 0.05 Å, which is averaged out in the structure that is given."]}, "run_times": {"this_property": ["r²SCAN single point with independent-particle optics (12 atoms, 490 k-points, 245-point k-mesh for the optics, 201 bands, k·p interpolation between the k-points, spin-polarised): 73 s on 16 vCPUs (AMD EPYC)."]}}